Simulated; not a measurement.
{"formula": "MoN", "space_group": "P-6m2", "property": "electron–phonon coupling and superconductivity", "method": {"name": "An attempt at harmonic phonons and their coupling to the electrons by linear response in r²SCAN, without spin–orbit coupling, and then at the isotropic Eliashberg equations, with an assumed μ* of 0.13, the conventional value (arXiv:cond-mat/9604124), which we take at the phonons' root mean square energy", "program": "dft", "known_error": "In our tests, several metals that have been made had an imaginary phonon in PBEsol, and of the 48 that didn't, three had one in r²SCAN."}, "notes": ["The DFT code relaxed the crystal again in r²SCAN, where its volume is the same. Linear response gave its harmonic phonons and their coupling to the electrons, on a mesh that stands for a supercell 14 Å wide. The electrons' smearing of 0.4 eV, with which the phonons were calculated, can hide a weak charge-density wave."], "caution": "Some of these results are doubtful; see the notes after them.", "structure": {"cell": {"a": 2.862, "c": 2.84}, "sites": [["Mo", "1a", 0, 0, 0], ["N", "1d", "1/3", "2/3", 0.5]], "relaxed_in": "r²SCAN", "starting_structure": "a calculated one from the Open Quantum Materials Database"}, "values": {"electron_phonon_coupling_lambda": null, "superconducting_temperature_K": null}, "ground_state": {"method": "r²SCAN", "program": "dft", "energy_above_hull_meV_per_atom": 140, "magnetic_order": "none"}, "notes_on_the_results": {"notes": ["No value is given. In r²SCAN it has an imaginary harmonic phonon, of 11.5i meV at q = (0.33, 0.33, 0) in the reciprocal axes of the cell that is given. The crystal may distort, or be held by its atoms' own motion, or the functional may be wrong. In that phonon, N has 100% of the atoms' mean square displacement. That displacement is 100% along c. Of the mean square motion between N and its nearest neighbours (Mo), 42% is along the bonds and the rest across them. The run stops at the first phonon past about 2.5i meV, so any that it hadn't reached may be more strongly imaginary. There were 2 runs, in which the phonons' mesh, the k-points and the Fermi surface's mesh stood for supercells of the following widths. At 14, 43 and 97 Å, some phonons came out imaginary between the calculated wavevectors, and λ was 1.32. The run at 17, 34 and 114 Å gave this result. The last run that gave numbers is the one at 14, 43 and 97 Å.", "The run's numbers follow all the same. They may be far off.", "Coupling: λ = 1.32, with 0.52 states per eV per atom at r²SCAN's Fermi level. The phonons that couple have a logarithmic mean of 28.6 meV and a root mean square of 35.6 meV, so λ⟨ω²⟩ = 1675 meV². That product goes inversely as the mass of the atoms that move, so it weighs light atoms most, and compares the strength of scattering only between crystals of like masses. The highest phonon is 72.1 meV.", "Phonons under 25.8 meV give half of λ. By wavevector, the 30% of the zone that couples most strongly gives half. The three lowest of the 6 branches give 61%. By the atoms that move, Mo gives 0.73 and N gives 0.59.", "Transition: the isotropic Eliashberg equations give 30.7 K with an assumed repulsion of μ* = 0.13 at the phonons' root mean square energy, 35.3 K with 0.10 and 26.5 K with 0.16. McMillan's formula gives 29.9 K, and Allen and Dynes's 32.7 K.", "The anisotropic equations, which let the gap vary over the Fermi surface as it can in a clean crystal, and follow the density of states away from the Fermi level, give 31.9 K. At a quarter of that temperature, the middle 90% of the states at the Fermi level have gaps of 4.61 to 6.57 meV, a spread of 35% of their mean.", "The coupling makes the electrons 1 + λ = 2.32 times as heavy, and with that their heat capacity over the temperature is γ = 5.74 mJ/(mol K²) per formula unit. The bands alone give a plasma energy of E = 7.8 eV and a Fermi speed of v = 0.67 × 10⁶ m/s, in the mean over directions. Without defects, the London penetration depth is then ħc√(1 + λ)/E = 39 nm. Mitrović's fit gives a superconducting gap of Δ = 5.51 meV for the isotropic transition, and so a coherence length of ħv/(πΔ(1 + λ)) = 10.9 nm.", "With an eighth of the points on the mesh for the Fermi surface, λ comes out 1% higher, and the transition 0.5 K higher. The full mesh's density of states is within 3% of the converged one. These numbers are from the run at 14, 43 and 97 Å. The phonons were calculated directly at none of the wavevectors that would double the primitive cell, so an instability there could be missed. The usual correction of the interpolated phonons, from the Fermi surface's mesh, couldn't be had, so they are interpolated plainly, which can put λ a fifth or more off.", "Its λ is over 1.3, and one so large is often overstated. In our test, three compounds with one got about two to four times the λ that measurements give.", "The remaining notes are on the crystal's structure and ground state.", "Another structure of this formula, a measured one (COD 1532798) in space group P6_3mc, lies 107 meV per atom below the crystal."]}, "run_times": {"this_property": ["r²SCAN single point (2 atoms, 8×8×8 k-mesh): 3 s on 4 vCPUs (AMD EPYC).", "r²SCAN relaxation, 2 runs (2 atoms, 4 steps): 6 s (5,202 k-points) and 10 s (23×23×23 k-mesh) on 4 vCPUs (AMD EPYC).", "r²SCAN DFPT electron–phonon coupling with its ground state, Boltzmann resistivity and Eliashberg equations (2 atoms, 15×15×15 k-mesh, 5×5×5 q-mesh, 34×34×34 fine k- and q-mesh): 22 min on 16 vCPUs (AMD EPYC).", "r²SCAN DFPT electron–phonon coupling with its ground state, Boltzmann resistivity and Eliashberg equations, stopped early after an imaginary phonon (2 atoms, 12×12×12 k-mesh, 6×6×6 q-mesh): 2.8 min on 16 vCPUs (AMD EPYC).", "Together these used 6.7 vCPU-hours."]}}